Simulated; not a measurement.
{"formula": "BaZnO2", "space_group": "P3_121", "property": "electronic permittivity and Born charges", "method": {"name": "HSE06 perturbation theory, with the ions held, on the structure from r²SCAN", "program": "dft", "known_error": "In our tests of HSE06 on 19 crystals without moments, the electronic permittivity was typically 2% from the measured one, and at worst 35% too low."}, "notes": ["The indices and the reflectance, at normal incidence, hold well below the gap and above the vibrations, and the polarisability is by Clausius and Mossotti's relation. A single permittivity is a mean over directions, and the single index and the reflectance follow from the mean electronic permittivity. The principal indices are listed lowest first, and the birefringence is their spread.", "Tensors have x along a and y in the plane of a and b, and a Born tensor is that of the atom at its site's listed position, with a row for each direction of the field.", "The structure's stability wasn't tested in HSE06.", "The remaining notes are on the crystal's structure and ground state.", "The gap in r²SCAN is typically 20 to 30% too narrow, by our tests."], "values": {"electronic_permittivity": 3.6, "refractive_index": 1.9, "principal_refractive_indices": [1.894, 1.894, 1.903], "birefringence": 0.009, "reflectance_below_the_gap": 0.096, "electronic_polarisability_Å3_per_formula_unit": 7.45, "electronic_permittivity_tensor": [[3.59, 0, 0], [0, 3.59, 0], [0, 0, 3.62]], "born_charges_e": [{"site": "Ba", "mean": 2.63, "tensor": [[2.33, 0, 0], [0, 2.94, 0], [0, 0, 2.62]]}, {"site": "Zn", "mean": 1.97, "tensor": [[1.77, 0, 0], [0, 2.16, -0.12], [0, -0.27, 1.97]]}, {"site": "O", "mean": -2.3, "tensor": [[-2.22, -0.44, 0.24], [-0.3, -2.38, 0.17], [0.15, 0.2, -2.29]]}]}, "structure": {"cell": {"a": 5.881, "c": 6.729}, "sites": [["Ba", "3a", 0.346, 0, "1/3"], ["Zn", "3b", 0.4162, 0, "5/6"], ["O", "6c", 0.1272, 0.7036, 0.9593]], "relaxed_in": "r²SCAN", "starting_structure": "a measured one from the Crystallography Open Database"}, "ground_state": {"method": "r²SCAN", "program": "dft", "energy_above_hull_meV_per_atom": 0, "magnetic_order": "none"}, "run_times": {"this_property": ["HSE06 single point (12 atoms, 3×3×3 k-mesh): 13 s on 16 vCPUs (AMD EPYC).", "HSE06 DFPT permittivity and Born charges with their ground state (12 atoms, 3×3×3 k-mesh, 4×4×4 k-mesh for the field's response in a reduced basis, 2×2×2 k-mesh for the exact exchange in that response): 14 min on 16 vCPUs (AMD EPYC).", "Together these used 3.7 vCPU-hours."]}}